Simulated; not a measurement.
{"formula": "Ca3Mn2W2O12", "space_group": "P1", "property": "refractive index and optical absorption", "method": {"name": "r²SCAN+U by independent particles, moved to HSE06's gap, without excitons, local fields, phonons or spin–orbit coupling", "program": "dft", "known_error": "We have no test on magnets, and in our tests on 54 other crystals with direct gaps over 1.2 eV, it missed the refractive index measured below the gap by 3% on average."}, "notes": ["In a magnet one shift for all transitions is crude, and those within an ion's own shell, which colour many such crystals, are missing. If p, d or f levels of W form a band edge, spin–orbit coupling mixes them, which can brighten a weak or forbidden transition, though not one that parity forbids, and can shrink the spread between polarisations.", "The onsets share the error of HSE06's gap. In our tests on 44 magnetic insulators of 3d metals, HSE06 missed the measured gap, mostly an edge of absorption, by 0.7 eV on average, and was usually too wide.", "The remaining notes are on the crystal's structure and ground state.", "In our tests on oxides, the gap in r²SCAN with a U missed measured ones by 0.5 eV on average, and was about as often too wide as too narrow.", "r²SCAN+U can choose the wrong magnetic order, or give one to a crystal that really has none."], "caution": "The crystal's structure or ground state is in some doubt; see the notes after the results.", "structure": {"cell": {"a": 5.436, "b": 5.552, "c": 7.507, "alpha": 89.34, "beta": 89.68, "gamma": 85.73}, "sites": [["Ca", "1a", 0, 0, 0], ["Ca", "1a", 0.0018, 0.0974, 0.4964], ["Ca", "1a", 0.5217, 0.4954, 0.0015], ["Mn", "1a", 0.0091, 0.5462, 0.2476], ["Mn", "1a", 0.5012, 0.0355, 0.7529], ["W", "1a", 0.0083, 0.549, 0.7375], ["W", "1a", 0.5019, 0.0348, 0.2619], ["O", "1a", 0.0946, 0.5654, 0.0016], ["O", "1a", 0.1717, 0.836, 0.7177], ["O", "1a", 0.2196, 0.8625, 0.2813], ["O", "1a", 0.2858, 0.3212, 0.2893], ["O", "1a", 0.2848, 0.3298, 0.7121], ["O", "1a", 0.4244, 0.0702, 0.9995], ["O", "1a", 0.5845, 0.0178, 0.5021], ["O", "1a", 0.7163, 0.7608, 0.8071], ["O", "1a", 0.7171, 0.76, 0.1983], ["O", "1a", 0.7722, 0.2332, 0.211], ["O", "1a", 0.8126, 0.2851, 0.798], ["O", "1a", 0.9314, 0.5361, 0.4991]], "relaxed_in": "r²SCAN+U (U = 1.7 eV on Mn and 3 eV on W)", "starting_structure": "a calculated one from the Materials Project"}, "values": {"refractive_index_at_long_wavelengths": 2.19, "electronic_permittivity": 4.8, "refractive_index_at_589_nm": 2.28, "refractive_index_at_589_nm_by_polarisation": {"at 40° from a": 2.18, "at 35° from c": 2.32, "at 54° from a": 2.34}, "birefringence_at_long_wavelengths": 0.127, "birefringence_at_589_nm": 0.156, "abbe_number": 16, "onset_of_direct_absorption_at_1_per_μm_eV": 2.86, "onset_above_band_gap_eV": 0.22, "onset_of_direct_absorption_at_10_per_μm_eV": 4.03, "direct_absorption_at_589_nm_per_μm": 0, "efficiency_of_an_ideal_solar_cell_0.5_μm_thick_by_direct_absorption_percent": 5.4}, "ground_state": {"method": "r²SCAN+U", "program": "dft", "energy_above_hull_meV_per_atom": 81, "magnetic_order": "antiferromagnetic"}, "notes_on_the_results": {"notes": ["Every transition is moved up by 1.33 eV, which makes the least direct gap 2.76 eV, as in HSE06. The band gap in HSE06 is 2.64 eV, and without phonons nothing is absorbed between the two.", "The transition across r²SCAN+U's least direct gap is forbidden or nearly so: its Kane energy 2|p|²/m is under 0.01 eV. The first transition at that point whose mean Kane energy is 1 eV or more lies 1.35 eV higher.", "Some polarisation reaches 1 per μm at 2.82 eV, and at 3.44 eV all of them do, a spread of 0.62 eV. The first polarisation lies at 8° from c and the last at 19° from b, 86° apart.", "Up to 10 eV, the mean ε₂, smoothed by 0.1 eV, has a peak of 8.4 at 6.4 eV.", "Sunlight (AM1.5G) offers 4.6 mA/cm² above the band gap of 2.64 eV, of which a film 500 nm thick on a mirror, with no reflection at its front, absorbs 2.5 by direct transitions. With only the radiative loss of a perfect absorber with that gap, a film's efficiency would be 5.4%.", "The remaining notes are on the crystal's structure and ground state.", "In rougher runs, whose k-points may differ, another magnetic order lies only 1.9 meV per Mn above the one that is given, and has a gap in r²SCAN+U that is about 0.6 eV narrower."]}, "run_times": {"this_property": ["HSE06 single point with band energies (38 atoms, 18 k-points, bands at 9 k-points, spin-polarised): 2.5 min on 16 vCPUs (AMD EPYC).", "r²SCAN+U single point with independent-particle optics (38 atoms, 96 k-points, 333 bands, k·p interpolation between the k-points, spin-polarised): 7.3 min on 16 vCPUs (AMD EPYC).", "r²SCAN+U single point with independent-particle optics (38 atoms, 96 k-points, 1 k-point for the optics, 117 empty bands, spin-polarised): 5.5 min on 16 vCPUs (AMD EPYC).", "Together these used 4.1 vCPU-hours."]}}